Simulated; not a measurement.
{"series": "Hf on La's site in different crystals", "what_changes": "the host, in order of its band gap", "about": "These values are gathered from the members' own records, and the series may have further members that aren't given here. A pair of members is compared in the methods that have both. The methods disagree on it if two put it in opposite orders, each by more than any stated margin, and it's otherwise too close to tell if one is within that margin. Signs are counted likewise. A percentage is null where the mean size is within the margin. Agreement between methods doesn't show that they're right.", "quantities": [{"quantity": "the donor level, at which it stops being positive, in eV below the conduction-band bottom", "methods_and_checks": ["Each member is one guest atom in a supercell at one k-point, corrected for the cell's size, and usually by a larger cell in r²SCAN, which in narrow gaps has four. With VASP its structures were searched for in PBEsol and relaxed in r²SCAN, with rVV10 where that is named. The hybrids HSE06 and DD-RSH-CAM, in our DFT code, start mainly from those and from each other's, and r²SCAN's levels are set against HSE06's band edges, so the three aren't independent. Spin–orbit coupling is left out. Where an element has several sites, members may be on different ones. A value that isn't settled is left out, and the members' own records have further doubts. On 104 measured levels r²SCAN was 14% of the gap off on average, which passed our mark. It missed on 3d metals on a site and in Ge. On 105 measured levels HSE06 was 13% of the gap off on average, which passed our mark. It missed on 3d metals on a site, on interstitials and in Ge. On 98 measured levels DD-RSH-CAM was 16% of the gap off on average, which passed our mark. It missed on 3d metals on a site, on interstitials, in Ge, on single acceptors, on interstitial hydrogen and on 3d metals. The tests of the method as it's run here weren't blind: the calculation, and our rules for which values count, were refined after results on those cases had been seen, though nothing was fitted to them. In earlier blind tests against measurement, all three passed our mark on hydrogen and missed it on single donors, and r²SCAN passed it on 3d metals and missed it on single acceptors. A level in the gap is never negative, so the tally of signs says nothing here."], "members": [{"member": "La2O3 (Ia-3)", "note": "A spread carrier makes it less sure in HSE06 and DD-RSH-CAM. It isn't settled in r²SCAN.", "HSE06": 0.51, "DD-RSH-CAM": 0.89}, {"member": "LaAlO3 (R-3c)", "note": "It isn't settled in r²SCAN. It has no larger supercell.", "HSE06": 0.62, "DD-RSH-CAM": 0.93}], "agreement": {"margin": 0.05, "DD-RSH-CAM against HSE06": {"on_each_member's_sign": {"agree": 2, "disagree": 0}, "on_each_pair's_order": {"agree": 0, "disagree": 0, "too_close_to_tell": 1}, "mean_difference": 0.345, "mean_absolute_difference_as_percent_of_the_mean_size": 61.1, "mean_absolute_difference_in_changes_between_members_as_percent_of_their_mean_size": 63.6}}}, {"quantity": "formation energy from the elements at 0 K, with the Fermi level in mid-gap, in eV", "methods_and_checks": ["The guest comes from its element at 0 K, and any atom that it replaces returns to its own, so no compound limits their chemical potentials. The Fermi level is in the middle of HSE06's gap, and each method has its own lowest charge there. The elements have r²SCAN's structures and magnetic orders in each method, but for weak moments and moves worth under 0.05 eV, and any change that r²SCAN found in a larger supercell is added in each. Unless it's noted otherwise, the r²SCAN and rev-vdW-DF2 values are VASP's, shifted by our DFT code's difference from it on single points in r²SCAN. The HSE06 value comes from the same code and supercells as its levels, with no dispersion forces. The rev-vdW-DF2 value comes from single points in VASP on r²SCAN's structures and spins, at each charge within 0.5 eV of the lowest in r²SCAN. HSE06's and rev-vdW-DF2's formation energies haven't been checked against measurements."], "members": [{"member": "La2O3 (Ia-3)", "note": "HSE06's value rests on elemental Hf and La, and a hybrid is poorly suited to a metal with partly filled d bands.", "r²SCAN": -0.79, "HSE06": -0.71, "rev-vdW-DF2": -0.5}, {"member": "La2O3 (P-3m1)", "note": "HSE06's value rests on elemental Hf and La, and a hybrid is poorly suited to a metal with partly filled d bands.", "r²SCAN": -0.21, "HSE06": -0.32, "rev-vdW-DF2": 0.12}, {"member": "LaAlO3 (R-3c)", "note": "HSE06's value rests on elemental Hf and La, and a hybrid is poorly suited to a metal with partly filled d bands. It has no larger supercell.", "r²SCAN": 1.78, "HSE06": 1.71, "rev-vdW-DF2": 1.74}], "agreement": {"margin": 0.1, "all methods": {"on_each_member's_sign": {"agree": 2, "disagree": 1}, "on_each_pair's_order": {"agree": 3, "disagree": 0}}, "HSE06 against r²SCAN": {"on_each_member's_sign": {"agree": 3, "disagree": 0}, "on_each_pair's_order": {"agree": 3, "disagree": 0}, "mean_difference": -0.0333, "mean_absolute_difference_as_percent_of_the_mean_size": 9.4, "mean_absolute_difference_in_changes_between_members_as_percent_of_their_mean_size": 7.4}, "rev-vdW-DF2 against r²SCAN": {"on_each_member's_sign": {"agree": 2, "disagree": 1}, "on_each_pair's_order": {"agree": 3, "disagree": 0}, "mean_difference": 0.193, "mean_absolute_difference_as_percent_of_the_mean_size": 23.7, "mean_absolute_difference_in_changes_between_members_as_percent_of_their_mean_size": 14.4}}}]}